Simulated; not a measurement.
{"formula": "K3Tm(PO4)2", "space_group": "P2_1/m", "property": "Bader charges", "method": {"name": "r²SCAN, with Bader's analysis of the density", "program": "our DFT code", "known_error": "In our tests on ten compounds of lanthanides with 4f in the core, our DFT code's charge on the lanthanide was 0.03 to 0.08 e higher than VASP's, and no other element's differed by more."}, "notes": ["A Bader charge is not an oxidation state: in a salt it's usually smaller, and in an alloy it also counts how the atoms share the space.", "Our own script averages the atoms' charges, and gives any maximum of the density on a bond between two like atoms of a non-metal or metalloid to those atoms.", "The remaining notes are on the crystal's structure and ground state.", "Tm is calculated as trivalent, with its 4f electrons held in the core, so their moment and levels are left out. Its PAW file is pslibrary's, regenerated with an added f projector that was set by agreement with VASP.", "Tm's empty 4f level may really lie below the conduction band, and narrow the gap.", "The gap in r²SCAN is usually too narrow, unless a real 4f level lies inside it."], "structure": {"cell": {"a": 7.355, "b": 5.594, "c": 9.275, "beta": 90.83}, "sites": [["K", "2e", 0.0033, 0.25, 0.1913], ["K", "2e", 0.2964, 0.25, 0.9199], ["K", "2e", 0.865, 0.25, 0.5869], ["Tm", "2e", 0.5073, 0.25, 0.2877], ["P", "2e", 0.3177, 0.25, 0.5725], ["P", "2e", 0.726, 0.25, 0.9083], ["O", "2e", 0.2152, 0.25, 0.4257], ["O", "2e", 0.52, 0.25, 0.535], ["O", "2e", 0.6674, 0.25, 0.0677], ["O", "2e", 0.9327, 0.25, 0.8964], ["O", "4f", 0.2685, 0.0252, 0.6613], ["O", "4f", 0.3522, 0.525, 0.168]], "relaxed_in": "r²SCAN", "starting_structure": "a calculated one from the Materials Project"}, "values": {"mean_charges_e": {"K": 0.86, "Tm": 2.32, "P": 3.86, "O": -1.58}, "mean_basin_volumes_Å3": {"K": 17.7, "Tm": 12.2, "P": 2.7, "O": 15.0}}, "ground_state": {"method": "r²SCAN", "program": "our DFT code", "energy_above_hull_meV_per_atom": 0, "magnetic_order_without_4f_moments": "none"}, "run_times": {"this_property": ["Our DFT code, r²SCAN single point with Bader charges (28 atoms, 100 k-points): 26 s on 16 vCPUs (AMD EPYC)."]}}